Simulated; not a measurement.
{"material": "amorphous Zn₆₁Sn₂₁In₁₈ oxide", "family": "amorphous oxide semiconductors", "design": {"base": "Zn", "second": "In", "second_percent": 18, "third": "Sn", "third_percent": 21, "fourth": null, "fourth_percent": 0}, "nominal_atomic_percent": {"In": 7.83, "O": 56.52, "Sn": 9.13, "Zn": 26.52}, "method": "One cell of this glass, which learned potentials quenched from the melt and DFT then relaxed. One cell's values scatter about the glass's. Springs kept the hot anions from pairing. So fast a quench leaves more disorder than a real glass has, and the composition may really crystallise or unmix. VASP then calculated the cells in r²SCAN+rVV10 at one k-point, without spin. A cell counts as relaxed if no force is over 0.15 eV/Å. A learned potential proposes how the ions follow a strain or a field, and directions in which it slides are pinned. That can leave one cell's modulus a fifth too high. The moduli are Voigt's averages, an upper bound. Neighbours are counted within 1.32 times the cation's usual distance to its three nearest anions, and their means are over the cations. The mean bond length averages each kind of bond's median. The formation energy is from the elements' crystals and molecules, whose runs had their own cutoff and k-meshes, with no correction. The electrons' responses are plain r²SCAN's. The spectrum is of independent electrons on a finer mesh, with the empty bands raised by HSE06's shift. Tauc's line is fitted where α is 30,000 to 200,000 per cm, and no gap is given where it ends well below the cells' lowest transitions. The index is at 633 nm, from ε∞ in a finite field, with that spectrum's dispersion.", "check_against_measurements": {"summary": "Against measurements on dense films and bulk glasses of oxides and oxynitrides, this method's mean error, and its root-mean-square error in a change, were: density 1% low and 5% (45 cases); Young's modulus 18% low and 21% (29 cases); index 1% high and 3% (34 cases); dielectric constant κ 3% low and 37% (76 cases); Tauc gap 13% low and 23% (31 cases, and 1 with no value). Over amorphous materials of all sorts, they were 1% high and 2% for 50 bond lengths, and 1% high and 13% for 53 coordination numbers. No formation energy or thermal conductivity was compared.", "properties": {"density": {"bar": "met", "least_change_taken_as_resolved": "12%"}, "Young's modulus": {"bar": "missed, with an error in a change of 21% (23% among films), against a bar of 11% and 64% for predicting no change", "least_change_taken_as_resolved": "26%"}, "refractive index": {"bar": "missed, with an error in a change of 4.1% among films, against a bar of 3.5% and 19% for predicting no change", "least_change_taken_as_resolved": "7%"}, "dielectric constant κ": {"bar": "missed, with an error in a change of 37% (45% among films), against a bar of 15% and 90% for predicting no change", "least_change_taken_as_resolved": "57%"}, "mean bond length": {"bar": "missed, with an error in a change of 2.7% among films, against a bar of 2% and 22% for predicting no change", "least_change_taken_as_resolved": "4%"}, "mean coordination number": {"bar": "missed, with an error in a change of 13% (15% among films), against a bar of 10% and 69% for predicting no change", "least_change_taken_as_resolved": "17%"}}}, "atoms_in_the_cell": {"In": 8, "O": 59, "Sn": 10, "Zn": 27}, "density_g_per_cm3": 5.942, "youngs_modulus_gpa": 100.943, "mean_coordination": 4.756, "mean_bond_length_angstrom": 2.035, "formation_energy_ev_per_atom": -1.631, "bulk_modulus_gpa": 103.47, "shear_modulus_gpa": 37.738, "failures": [], "structure_from_the_learned_potential": {"cubic_cell_side_angstrom": 11.064, "positions_angstrom": {"In": [[0.044, 7.12, 1.668], [1.568, 9.515, 8.253], [7.096, 7.203, 6.294], [10.112, 3.933, 10.207], [1.495, 5.995, 9.2], [1.284, 1.467, 10.238], [1.993, 9.824, 0.874], [10.595, 2.66, 2.147]], "O": [[8.186, 6.17, 7.772], [10.721, 8.495, 8.552], [0.299, 5.879, 5.943], [4.666, 7.081, 10.591], [6.585, 8.445, 4.579], [9.039, 6.736, 2.36], [10.158, 1.886, 9.527], [0.281, 0.019, 7.355], [1.716, 9.067, 6.151], [7.923, 3.658, 6.773], [6.104, 9.265, 9.513], [2.867, 3.917, 5.204], [3.284, 5.209, 1.938], [1.057, 10.427, 10.131], [8.039, 9.23, 6.77], [8.497, 5.721, 5.089], [7.19, 9.445, 1.476], [4.256, 2.162, 7.415], [4.514, 1.149, 2.431], [2.503, 7.737, 8.89], [5.889, 2.586, 5.224], [11.01, 0.493, 4.511], [6.629, 0.968, 8.399], [5.184, 7.476, 7.34], [5.359, 6.859, 2.576], [2.825, 6.665, 4.389], [0.615, 3.077, 0.377], [9.173, 4.062, 1.094], [6.687, 3.698, 2.818], [2.958, 4.713, 10.209], [10.549, 5.226, 8.511], [9.986, 0.647, 1.939], [2.914, 0.877, 4.967], [8.349, 0.782, 5.918], [8.928, 7.64, 10.604], [2.667, 5.077, 7.605], [2.301, 0.898, 1.009], [1.608, 2.856, 2.942], [5.2, 4.602, 8.558], [6.766, 0.154, 3.448], [5.183, 3.445, 0.519], [7.391, 1.412, 0.552], [5.685, 5.707, 5.478], [3.638, 10.095, 8.474], [3.555, 1.714, 9.908], [8.956, 9.523, 3.687], [1.488, 2.765, 8.502], [0.183, 8.175, 3.635], [10.704, 3.227, 6.368], [6.691, 5.394, 0.507], [10.835, 9.195, 1.201], [4.081, 9.397, 1.344], [9.501, 3.256, 3.779], [2.02, 7.692, 1.024], [7.968, 3.499, 9.818], [1.736, 10.289, 2.956], [0.446, 5.38, 2.891], [8.761, 10.387, 9.509], [0.325, 5.779, 10.986]], "Sn": [[9.55, 4.928, 6.649], [3.919, 7.392, 1.338], [4.453, 8.323, 8.972], [2.196, 4.765, 3.588], [1.165, 7.493, 5.16], [3.417, 3.391, 8.706], [7.25, 3.407, 0.727], [10.758, 10.157, 3.072], [2.545, 1.066, 3.035], [7.658, 10.226, 4.981]], "Zn": [[6.918, 1.936, 6.756], [7.155, 10.202, 8.25], [9.478, 5.159, 3.441], [10.931, 1.872, 7.759], [5.339, 4.892, 2.105], [4.651, 0.65, 8.585], [6.951, 4.265, 4.917], [9.763, 1.882, 5.074], [3.989, 2.354, 5.575], [4.434, 5.676, 7.002], [9.74, 10.0, 7.688], [1.379, 10.987, 5.673], [10.271, 9.475, 10.404], [8.239, 1.306, 9.77], [7.491, 8.925, 10.73], [4.811, 7.048, 4.408], [8.131, 0.126, 1.795], [7.092, 4.412, 8.379], [6.036, 1.955, 3.428], [9.54, 7.011, 8.904], [8.332, 6.228, 0.661], [1.809, 4.567, 0.694], [7.761, 8.116, 2.86], [4.199, 1.814, 0.616], [5.024, 5.151, 10.434], [1.389, 4.125, 6.488], [5.502, 10.343, 2.145]]}}, "structure_relaxed_by_dft": {"cubic_cell_side_angstrom": 11.04, "positions_angstrom": {"In": [[0.031, 7.098, 1.66], [1.563, 9.497, 8.238], [7.079, 7.177, 6.27], [10.093, 3.923, 10.192], [1.489, 5.977, 9.175], [1.27, 1.462, 10.225], [1.988, 9.793, 0.876], [10.582, 2.66, 2.16]], "O": [[8.153, 6.15, 7.76], [10.698, 8.475, 8.504], [0.309, 5.865, 5.928], [4.652, 7.063, 10.555], [6.535, 8.438, 4.568], [9.012, 6.732, 2.349], [10.143, 1.869, 9.523], [0.274, 0.025, 7.336], [1.725, 9.054, 6.143], [7.925, 3.644, 6.748], [6.077, 9.239, 9.49], [2.901, 3.937, 5.202], [3.292, 5.202, 1.944], [1.06, 10.399, 10.108], [8.019, 9.184, 6.752], [8.489, 5.745, 5.081], [7.172, 9.43, 1.473], [4.22, 2.151, 7.396], [4.483, 1.14, 2.451], [2.486, 7.725, 8.895], [5.896, 2.568, 5.216], [11.028, 0.527, 4.472], [6.611, 0.962, 8.383], [5.163, 7.448, 7.297], [5.365, 6.87, 2.566], [2.829, 6.674, 4.374], [0.616, 3.074, 0.391], [9.149, 4.064, 1.101], [6.682, 3.702, 2.822], [2.954, 4.706, 10.194], [10.519, 5.206, 8.489], [9.98, 0.646, 1.935], [2.934, 0.853, 4.976], [8.361, 0.755, 5.928], [8.919, 7.629, 10.575], [2.659, 5.073, 7.586], [2.259, 0.897, 1.03], [1.608, 2.86, 2.977], [5.188, 4.58, 8.523], [6.754, 0.158, 3.446], [5.168, 3.428, 0.524], [7.371, 1.4, 0.562], [5.673, 5.692, 5.433], [3.632, 10.064, 8.409], [3.527, 1.697, 9.894], [8.943, 9.507, 3.709], [1.468, 2.781, 8.497], [0.161, 8.147, 3.64], [10.688, 3.214, 6.34], [6.673, 5.384, 0.498], [10.806, 9.174, 1.2], [4.08, 9.384, 1.298], [9.46, 3.252, 3.777], [2.013, 7.663, 1.05], [7.955, 3.482, 9.798], [1.753, 10.224, 2.971], [0.443, 5.355, 2.876], [8.736, 10.355, 9.482], [0.321, 5.768, 10.96]], "Sn": [[9.538, 4.92, 6.626], [3.92, 7.38, 1.327], [4.439, 8.293, 8.934], [2.199, 4.772, 3.591], [1.168, 7.485, 5.154], [3.408, 3.384, 8.695], [7.228, 3.395, 0.726], [10.742, 10.126, 3.072], [2.512, 1.052, 3.054], [7.621, 10.202, 4.976]], "Zn": [[6.916, 1.926, 6.743], [7.128, 10.165, 8.221], [9.434, 5.155, 3.421], [10.892, 1.874, 7.743], [5.333, 4.897, 2.112], [4.633, 0.644, 8.566], [6.946, 4.254, 4.893], [9.743, 1.876, 5.066], [4.0, 2.352, 5.549], [4.413, 5.635, 6.937], [9.706, 9.983, 7.644], [1.385, 10.976, 5.679], [10.247, 9.448, 10.377], [8.217, 1.294, 9.749], [7.48, 8.919, 10.702], [4.812, 7.097, 4.404], [8.13, 0.115, 1.795], [7.084, 4.409, 8.359], [6.021, 1.956, 3.409], [9.515, 6.997, 8.872], [8.325, 6.203, 0.642], [1.813, 4.559, 0.705], [7.724, 8.096, 2.849], [4.152, 1.819, 0.637], [5.022, 5.138, 10.4], [1.395, 4.095, 6.475], [5.486, 10.334, 2.133]]}}, "run_times": ["melt and quench on the learned potential PET-MAD-S 1.6 (with VASP's single points, to correct its pressure), 6 runs (99 to 104 atoms): 2,484 to 4,456 s each on 16 vCPUs (AMD EPYC, Intel Xeon).", "r²SCAN+rVV10 relaxation in VASP, 6 runs (99 to 104 atoms): 1,056 to 5,650 s each on 16 vCPUs (AMD EPYC, Intel Xeon).", "r²SCAN response to a field in VASP, 4 runs (99 to 101 atoms): 2,721 to 3,697 s each on 16 vCPUs (AMD EPYC, Intel Xeon).", "r²SCAN response to a field in VASP (again, by damped steps, as the Born charges had missed their sum rule) (101 atoms): 6,638 s on 16 vCPUs (AMD EPYC).", "r²SCAN+rVV10 force constants in VASP, 4 runs (99 to 101 atoms): 1,383 to 3,141 s each on 16 vCPUs (AMD EPYC, Intel Xeon).", "r²SCAN+rVV10 elastic constants in VASP, 6 runs (99 to 104 atoms): 2,427 to 7,227 s each on 16 vCPUs (AMD EPYC, Intel Xeon).", "HSE06 levels in VASP, 4 runs (99 to 101 atoms): 278 to 503 s each on 16 vCPUs (AMD EPYC).", "r²SCAN optical spectrum in VASP, 4 runs (99 to 101 atoms): 1,365 to 2,729 s each on 16 vCPUs (AMD EPYC, Intel Xeon)."]}